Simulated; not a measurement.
{"formula": "C6H4N2O2S3", "space_group": "P2_1/c", "property": "effective masses", "method": {"name": "r²SCAN+rVV10 without spin–orbit coupling or phonons, as the bare bands' conductivity masses, averaged over each edge's carriers at 300 K", "program": "The DFT code and BoltzTraP2 26.3.1"}, "notes": ["A carrier's mass is the harmonic mean over directions.", "The distance to the next band is the least at one k-point, among the states within 0.1 eV of the edge.", "Values are capped at 50 mₑ. A heavier mass is only rough, and the interpolation's noise can make it far too light.", "Coordinates of k are in the reciprocal axes of the conventional cell.", "The remaining notes are on the crystal's structure and ground state.", "In a crystal of molecules, the gap in r²SCAN+rVV10 was typically 35 to 45% narrower than by G₀W₀ in our tests."], "caution": "Some of these results are doubtful; see the notes after them.", "structure": {"cell": {"a": 5.64, "b": 21.466, "c": 7.548, "beta": 112.72}, "sites": [["C", "4e", 0.0091, 0.0679, 0.2945], ["C", "4e", 0.1373, 0.5877, 0.5127], ["C", "4e", 0.2322, 0.0603, 0.2634], ["C", "4e", 0.3122, 0.2257, 0.2621], ["C", "4e", 0.4337, 0.7174, 0.2089], ["C", "4e", 0.4555, 0.6814, 0.7361], ["H", "4e", -0.0075, 0.0625, 0.4317], ["H", "4e", 0.1703, 0.191, 0.2549], ["H", "4e", 0.3375, 0.6728, 0.1879], ["H", "4e", 0.4212, 0.0478, 0.3647], ["O", "4e", 0.2196, 0.6, 0.8697], ["O", "4e", 0.4138, 0.0663, 0.715], ["N", "4e", 0.201, 0.5837, 0.3638], ["N", "4e", 0.302, 0.7294, 0.7078], ["S", "4e", 0.1793, 0.0731, 0.0291], ["S", "4e", 0.2335, 0.1976, 0.7356], ["S", "4e", 0.3601, 0.6039, 0.746]], "relaxed_in": "r²SCAN+rVV10", "starting_structure": "a measured one from the Crystallography Open Database"}, "values": {"electron_mass_mₑ": 7.1, "electron_masses_by_direction_mₑ": {"at 21° from [101]": 5.2, "along b": 6.9, "at 4° from [10−1]": 12}, "electron_density_of_states_mass_mₑ": 8.3, "effective_density_of_conduction_states_at_300_K_per_cm3": 6e+20, "conduction_bottom_at": "near k = (0.11, 0, −0.51)", "distance_to_the_next_conduction_band_eV": 0.0, "hole_mass_mₑ": 6.2, "hole_masses_by_direction_mₑ": {"along c": 2.3, "normal to the bc plane": 25, "along b": "over 50"}, "hole_density_of_states_mass_mₑ": 7.9, "effective_density_of_valence_states_at_300_K_per_cm3": 5.5e+20, "valence_top_at": "zone-boundary point k = (0, 0.5, 0)", "distance_to_the_next_valence_band_eV": 0.0}, "ground_state": {"method": "r²SCAN+rVV10", "program": "dft", "energy_above_hull_meV_per_atom": 347, "magnetic_order": "none"}, "notes_on_the_results": {"notes": ["Holes, whose edge lies at the zone-boundary point k = (0, 0.5, 0): 2.30 mₑ along c, 25.3 normal to the bc plane and 130 along b, with a harmonic mean of 6.22. Their density-of-states mass, with all bands and valleys, is 7.86 mₑ. Two bands meet at the edge, to within 5 meV.", "HSE06 puts the valence top at Γ, so the holes' masses may differ from these.", "A check of the slopes at some points suggests that the interpolation makes the electrons about 8% too light."], "on_the_method": {"known_error": "We have no test on crystals of molecules or on bands as narrow as its electrons' and holes', whose masses depend strongly on the functional, and whose real carriers often hop as small polarons."}}, "run_times": {"this_property": ["r²SCAN+rVV10 single point with band energies, 6 runs (68 atoms, 12 k-points): from 14 s (bands at 2 k-points) to 2.1 min (bands at 320 k-points) on 16 vCPUs (Intel Xeon), summing to 6.9 min.", "BoltzTraP2, band interpolation and Boltzmann transport (68 atoms, 10 bands, 440 irreducible k-points): 5 s on 4 vCPUs (Intel Xeon).", "Together these used 1.8 vCPU-hours."]}}